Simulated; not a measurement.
{"formula": "Na3RhF6", "space_group": "P2_1/c", "property": "spin–orbit splittings at the band edges", "method": {"name": "r²SCAN with spin–orbit coupling", "program": "dft", "known_error": "In our tests on 11 semiconductors with no atom heavier than tellurium, r²SCAN's split-off energies were typically 5% under the measured ones (in Carrier and Wei, arXiv:cond-mat/0403409), while its gaps are usually too narrow, and its spin splittings have had only one test against measurement (Sakano et al., arXiv:1205.3005)."}, "notes": ["The bands, and so the gap, were made self-consistent with spin–orbit coupling, with no atom moved.", "The crystal has an inversion, which with time reversal keeps every level twofold, so no band's spins are split.", "The remaining notes are on the crystal's structure and ground state.", "In our tests on compounds of Rh, Ir, Pd, Pt or Au with oxygen or a halogen, the gap in r²SCAN was typically 30 to 50% narrower than HSE06's, which may itself be too wide."], "caution": "Some of these results are doubtful; see the notes after them.", "values": {"r²SCAN_gap_without_the_coupling_eV": 2.77, "r²SCAN_gap_with_the_coupling_eV": 2.7, "valence_top_at": "Γ", "conduction_bottom_at": "Γ", "valence_spin_splitting_meV": 0, "valence_spin_splitting_coefficient_α_eV_Å": 0, "conduction_spin_splitting_meV": 0, "conduction_spin_splitting_coefficient_α_eV_Å": 0}, "structure": {"cell": {"a": 5.475, "b": 5.764, "c": 9.57, "beta": 124.2}, "sites": [["Na", "2a", 0, 0, 0], ["Na", "4e", 0.2222, 0.066, 0.7436], ["Rh", "2d", 0.5, 0, 0.5], ["F", "4e", 0.1478, 0.1808, 0.4431], ["F", "4e", 0.2526, 0.7151, 0.4241], ["F", "4e", 0.3956, 0.0611, 0.2682]], "relaxed_in": "r²SCAN", "starting_structure": "a guess, made by putting other elements into another crystal's structure, and relaxing or resizing it with learned potentials"}, "ground_state": {"method": "r²SCAN", "program": "dft", "energy_above_hull_meV_per_atom": 0, "magnetic_order": "none"}, "notes_on_the_results": {"notes": ["Without the coupling, the valence edge at Γ has three levels within 127 meV. With it, the second pair of levels there lies 75 meV lower than the first, and the third 219 meV lower. The closest fit to one threefold level has a split-off energy of 160 meV. That doesn't count as a value, since without the coupling another level lies only 17 meV beyond them, and may be among those pairs.", "Without the coupling, the conduction edge isn't a threefold level that lies clear of the other bands, so it gets no split-off energy."]}, "run_times": {"this_property": ["r²SCAN+SOC single point with band energies (20 atoms, 36 k-points, with a search for the band edges over many further k-points): 7 s on 16 vCPUs (AMD EPYC)."]}}